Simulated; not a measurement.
{"formula": "BaAl2Se4", "space_group": "P4/nbm", "property": "relaxed structure and formation energy", "method": {"name": "r²SCAN+rVV10", "program": "dft", "known_error": "On compounds with a large volume per atom in our tests, it missed measured formation enthalpies by 0.06 eV per atom and volumes by 1.7% on average. Its competing phases and elements may have used any of our builds. Put on one zero, their energies agreed within 0.13 meV per atom in nine of ten, but about one magnetic run in fifty ended in another state."}, "notes": ["A learned potential took the relaxation's first steps, and DFT finished it. No distortion of lower symmetry was looked for, except any that an order of spins or orbitals brings, so the crystal may be unstable against one.", "The hull is built from a list of measured and predicted phases of these elements, in the same method. Most of those were relaxed by a learned potential and then loosely by DFT, which in a few left the potential's cell as it was.", "A label such as Al1 counts that element's sites, in the structure's order.", "The formation energy is relative to bcc Ba, fcc Al and trigonal Se.", "The gap in r²SCAN+rVV10 is typically 20 to 30% too narrow, by our tests."], "structure": {"origin_choice": 2, "cell": {"a": 8.033, "c": 6.176}, "sites": [["Ba", "2a", 0.25, 0.25, 0], ["Al", "2c", 0.75, 0.25, 0], ["Al", "2d", 0.75, 0.25, 0.5], ["Se", "8m", 0.0884, 0.9116, 0.2503]], "relaxed_in": "r²SCAN+rVV10", "before_relaxation": {"source": "a calculated one from the Open Quantum Materials Database", "space_group": "P4/nbm", "origin_choice": 2, "cell": {"a": 8.162, "c": 6.239}, "sites": [["Ba", "2a", 0.25, 0.25, 0], ["Al", "2c", 0.75, 0.25, 0], ["Al", "2d", 0.75, 0.25, 0.5], ["Se", "8m", 0.0896, 0.9104, 0.2498]]}}, "values": {"formation_energy_eV_per_atom": -1.516, "energy_above_hull_meV_per_atom": 0, "cohesive_energy_eV_per_atom": 4.45, "band_gap_eV": 3.48, "gap_is_direct": false, "least_direct_gap_eV": 3.52, "density_g_per_cm3": 4.23, "volume_Å3_per_atom": 28.47, "magnetic_order": "none", "dimensions_of_bonding": 3, "is_polar": false, "nearest_neighbours_Å": {"Al–Se": 2.4, "Ba–Se": 3.39}, "neighbours": {"Ba": "8 Se at 3.39 Å", "Al1": "4 Se at 2.40 Å [AlSe₄ tetrahedron, angles 100 to 115°]", "Al2": "4 Se at 2.40 Å [AlSe₄ tetrahedron, angles 100 to 114°]", "Se": "2 Al at 2.40 Å (80° apart) and 2 Ba at 3.39 Å"}, "shortest_distances_of_other_pairs_Å": {"Al–Al": 3.09}, "lowest_mixture_of_other_formulas": [{"formula": "BaAl4Se7", "space_group": "Pc", "share_of_atoms": 0.686, "formation_energy_eV_per_atom": -1.286, "structure_is_from": "the Materials Project"}, {"formula": "Ba3Al2Se6", "space_group": "C2/c", "share_of_atoms": 0.314, "formation_energy_eV_per_atom": -1.842, "structure_is_by_analogy": true}], "energy_above_that_mixture_meV_per_atom": -56}, "measured": ["Measured on BaAl2Se4 (P4/nnc): density 4.18 g/cm³ (directly measured density)."], "notes_on_the_results": {"notes": ["Through its 8 Se, Ba shares edges with 4 Ba and 4 Al, and corners with 8 Al. Through its 4 Se, Al1 shares edges with 4 Ba and 2 Al. Through its 4 Se, Al2 shares edges with 2 Al, and corners with 8 Ba.", "Another structure of this formula, one from the Materials Project in space group Cccm, lies 1 meV per atom below the crystal, which counts as a tie, and has nearly the same volume.", "The relaxed crystal is itself among the listed phases, one built by analogy with a form of BaAl₂Te₄.", "No moments survive from a start with parallel spins.", "The band gap is indirect, from Γ to Z. The least direct gap lies at Γ."]}, "run_times": {"relaxation_and_ground_state": ["The learned potential PET-MAD, first guess at the structure, which DFT may not use (14 atoms): 14 s on 4 vCPUs (AMD EPYC).", "r²SCAN+rVV10 single point, 2 runs (14 atoms): 14 s (96 k-points) and 15 s (24 k-points, spin-polarised) on 4 vCPUs (AMD EPYC).", "r²SCAN+rVV10 relaxation (14 atoms, 24 k-points, 5 steps): 18 s on 4 vCPUs (AMD EPYC).", "r²SCAN+rVV10 single point with band energies (14 atoms, 24 k-points, bands at 58 k-points): 13 s on 16 vCPUs (AMD EPYC).", "r²SCAN+rVV10 single point with band energies, 3 runs (14 atoms, 24 k-points): from 14 s to 19 s (both of those: bands at 18 k-points) on 4 vCPUs (AMD EPYC), summing to 49 s.", "Together these used 11 vCPU-minutes."]}}